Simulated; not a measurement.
{"formula": "SrHfS3", "space_group": "R3c", "property": "band gap under pressure", "method": {"name": "r²SCAN, from cells of slightly less and more volume with the shape and atoms relaxed, at 0 K", "program": "dft", "known_error": "In our tests of r²SCAN on nine mostly stiff crystals without moments, the gap's dE/d ln V was on average 1.0 eV from the measured one and its dE/dP 7 meV per GPa, though a soft crystal's error per GPa can be many times that."}, "notes": ["The slopes leave out spin–orbit coupling, which can change them.", "The remaining notes are on the crystal's structure and ground state.", "The gap in r²SCAN is typically 20 to 30% too narrow, by our tests.", "With spin–orbit coupling a gap in r²SCAN is usually too narrow, so it needn't be nearer the real one than the gap without."], "caution": "Some of these results are doubtful; see the notes after them.", "values": {"gap_slope_with_pressure_meV_per_GPa": null, "gap_slope_with_log_volume_eV": null, "least_direct_gap_slope_with_log_volume_eV": null, "hydrostatic_bulk_modulus_GPa": 69.5}, "structure": {"cell": {"a": 6.983, "c": 16.943}, "sites": [["Sr", "6a", 0, 0, 0], ["Hf", "6a", 0, 0, 0.2325], ["S", "18b", 0.0887, 0.3384, 0.3103]], "relaxed_in": "r²SCAN", "starting_structure": "a calculated one from the Alexandria database"}, "ground_state": {"method": "r²SCAN", "program": "dft", "energy_above_hull_meV_per_atom": 51, "band_gap_eV": 1.8, "band_gap_with_spin_orbit_eV": 1.69, "magnetic_order": "none"}, "notes_on_the_results": {"notes": ["With 2% less and more volume (steps of 0.02 in ln V), and the shape and atoms relaxed, the pressure changes by +1.43 and −1.35 GPa, which is a bulk modulus of 69.5 GPa. Each 1% of volume changes a by 0.16% and c by 0.69%.", "The r²SCAN gap changes by −104 meV when squeezed and by +86 meV when stretched. Those make no single slope. The squeezed side alone gives a dE/d ln V of 5.21 eV and the stretched side 4.29, and neither counts as a result.", "The least direct gap changes by −104 meV when squeezed and by +86 meV when stretched. Those make no single slope. The squeezed side alone gives a dE/d ln V of 5.21 eV and the stretched side 4.29, and neither counts as a result.", "Its elastic constants didn't settle whether the structure is mechanically stable, and these results are for it with its symmetry kept.", "The remaining notes are on the crystal's structure and ground state.", "The crystal lies 51 meV per atom above another structure of this formula, one from OQMD in space group Pnma."]}, "run_times": {"this_property": ["r²SCAN relaxation in a fixed cell, 7 runs (10 atoms, 196 k-points): from 11 s (2 steps) to 37 s (4 steps) on 16 vCPUs (Intel Xeon), summing to 2.5 min.", "r²SCAN single point with band energies, 3 runs (10 atoms, 50 k-points): from 17 s (bands at 13 k-points) to 22 s (bands at 27 k-points) on 4 vCPUs (Intel Xeon), summing to 61 s.", "Together these used 44 vCPU-minutes."]}}